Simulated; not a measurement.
{"formula": "Sn2S3", "space_group": "Pnma", "property": "surface energy and band edges", "of": {"face": "(0 0 1)", "termination": "S, with Sn at 0.62 Å beneath it as cut"}, "method": {"name": "r²SCAN+rVV10 on a slab, with HSE06 for the band edges that are marked so", "program": "dft", "known_error": "In our tests on ten faces, ionisation energies were on average 0.4 eV off in HSE06 and 0.8 in r²SCAN, and up to 1.1 and 1.7 too low (MgO), and seven faces' affinities 0.3 and 0.4 eV off on average, and up to 0.9 and 1.2; the surface energy is untested."}, "notes": ["Layers, chains or molecules can stay where the learned potential left them, with forces under the limit, so the outer atoms' moves are unsure.", "The cut breaks only long contacts, 5.9 Sn–S (3.17 Å) per nm², for the two new faces together.", "The slab is bare and stoichiometric. A learned potential (PET-OMat) chose its cut and starting positions, from which r²SCAN+rVV10 relaxed it, with its middle held. A reconstruction may have been missed.", "The values leave out spin–orbit coupling."], "caution": "The crystal's structure or ground state is in some doubt; see the notes after the results.", "structure": {"cell": {"a": 8.974, "b": 3.758, "c": 14.083}, "sites": [["Sn", "4c", 0.0213, 0.25, 0.1683], ["Sn", "4c", 0.163, 0.25, 0.5517], ["S", "4c", 0.0199, 0.25, 0.3935], ["S", "4c", 0.1633, 0.25, 0.996], ["S", "4c", 0.2844, 0.25, 0.7122]], "relaxed_in": "r²SCAN+rVV10", "starting_structure": "a measured one from the Crystallography Open Database", "slab": {"atoms": 40, "thickness_A": 28.2, "surface_cell": {"a": 3.76, "b": 8.97, "gamma": 90.0}}}, "values": {"surface_energy_J_per_m2": 0.22, "ionisation_energy_eV": 5.41, "electron_affinity_eV": 4.6, "ionisation_energy_hse06_eV": 5.6, "electron_affinity_hse06_eV": 4.36, "gap_at_face_eV": 0.82, "tensile_surface_stress_averaged_over_directions_N_per_m": 0.2, "outer_atoms_move_out_from_slab_middle_A": {"S": 0.01}}, "measured": ["The measured ionisation energy is 4.66 eV, by x-ray photoemission, on a single crystal (Whittles et al., Chemistry of Materials, 2016).", "A measured value depends on the face, and on how clean and flat the surface was.", "Measured on Sn2S3 (Pnma): electron affinity 3.56 eV (single crystal, 300 K, XPS and IPES).", "Measured on Sn2S3 (Pnma): ionisation energy 4.66 eV (single crystal, 300 K, XPS)."], "ground_state": {"method": "r²SCAN+rVV10", "program": "dft", "energy_above_hull_meV_per_atom": 0, "magnetic_order": "none"}, "notes_on_the_results": {"notes": ["The remaining notes are on the crystal's structure and ground state.", "At its size, the gap in r²SCAN+rVV10 is typically 20 to 40% too narrow, by our tests, and can be under half the real one."]}, "run_times": {"this_property": ["The learned potential PET-OMat, first guess at the structure, which DFT may not use (20 atoms): 15 s on 4 vCPUs (AMD EPYC).", "The learned potential PET-OMat, screening and relaxations of candidate slabs, 3 runs (at most 128 atoms): from 56 s (1 face) to 7.1 min (13 faces) on 16 vCPUs (AMD EPYC), summing to 9.4 min.", "r²SCAN+rVV10 relaxation in a fixed cell, 6 runs (cell with vacuum): from 51 s (20 atoms, 18 k-points, 3 steps) to 10 min (60 atoms, 12 k-points, 3 steps) on 16 vCPUs (AMD EPYC), summing to 25 min.", "r²SCAN+rVV10 single point, 11 runs: from 8 s (20 atoms, 96 k-points) to 5.4 min (60 atoms, 16 k-points, cell with vacuum) on 16 vCPUs, summing to 17 min.", "r²SCAN+rVV10 single point (20 atoms, 10 k-points, cell with vacuum): 35 s on 4 vCPUs (AMD EPYC).", "r²SCAN+rVV10 single point with band energies, 3 runs (cell with vacuum): from 3.4 min (40 atoms, 32 k-points, bands at 26 k-points) to 7.4 min (60 atoms, 16 k-points, bands at 21 k-points) on 16 vCPUs, summing to 15 min.", "r²SCAN+rVV10 single point with band energies, 2 runs (20 atoms, bands at 1 k-point): 20 s (32 k-points) and 56 s (42 k-points) on 4 vCPUs (AMD EPYC).", "HSE06 single point with band energies (20 atoms, 32 k-points, bands at 4 k-points): 2.8 min on 32 vCPUs (AMD EPYC).", "HSE06 single point, 3 runs (cell with vacuum): from 4.5 min (20 atoms, 10 k-points) to 17 min (40 atoms, 10 k-points) on 16 vCPUs (AMD EPYC), summing to 30 min.", "Together these used 27 vCPU-hours.", "These runs were for 3 cuts of its faces together."]}}